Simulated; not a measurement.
{"formula": "RhSbS3", "space_group": "Pnma", "property": "point defect", "of": {"defect": "Sb on S's site", "site": ["S", "4c", 0.4952, 0.25, 0.6014]}, "method": {"name": "HSE06 supercell at one k-point, with the atoms held where r²SCAN left them after a search in PBEsol, and corrected for its size", "program": "VASP 6.6.1, with our DFT code for the band gap and the permittivities, our DFT code for the step to the valence-band top, and pydefect 0.10.1 for the correction", "known_error": "This sort of defect wasn't checked systematically, but donors' levels deeper than 0.1 eV were 0.3 eV from measured ones on average, and anion vacancies' 0.5 eV. Any check of this hybrid's levels against measurement, here or in the notes, used r²SCAN's step from the supercell's highest filled level to the valence-band top. None was repeated with the hybrid's own step, which is used here. That step is calculated in our DFT code, and is taken to be the same in VASP."}, "notes": ["This method has missed carriers that trap themselves on low-spin Co in its oxides, so it may miss one on Rh here, and a level near a band edge may in truth be deeper.", "Only the nearest neighbours are listed, so longer bonds may be left out."], "caution": "Some of these results are doubtful; see the notes after them.", "structure": {"cell": {"a": 8.754, "b": 3.666, "c": 12.498}, "sites": [["Rh", "4c", 0.1637, 0.25, 0.048], ["Sb", "4c", 0.0108, 0.25, 0.6697], ["S", "4c", 0.1745, 0.25, 0.4948], ["S", "4c", 0.2989, 0.25, 0.2109], ["S", "4c", 0.4952, 0.25, 0.6014]], "relaxed_in": "r²SCAN", "starting_structure": "a calculated one from the Alexandria database"}, "values": {"host_band_gap_eV": 1.24, "stable_charges": [0, -1], "further_charges_may_be_stable": true, "transition_levels": [{"charges": "0/-1", "above_valence_band_eV": null, "below_conduction_band_eV": null}]}, "ground_state": {"method": "r²SCAN", "program": "our DFT code", "energy_above_hull_meV_per_atom": 12, "magnetic_order": "none"}, "notes_on_the_results": {"notes": ["Charges from +1 to −1 were calculated, in a supercell of 60 atoms whose images lie 9.5 Å apart. There, at one mean-value k-point, away from Γ, VASP relaxed ten defect structures with PBEsol, and then, with r²SCAN, the best at each charge that the defect held. A relaxation stops, often at its first step in the second functional, once it is predicted to gain under 4 meV more in the first or 8 meV in the second, and that gain is counted. One that runs out of steps may have up to 50 meV left. The size correction (after Kumagai and Oba) uses a static permittivity of 17 to 46 by axis. Of three sites it is on the one that is lowest at a charge of −1, by 0.17 and 0.19 eV in PBEsol. Its other charges were started only there, and on another site its levels may differ.", "VASP then ran HSE06 on three of the defect's structures and on the perfect cell, with the atoms held. Those are the states that were stable in r²SCAN or might become so, and the hybrid hasn't tested any other charge. The valence-band top is the perfect cell's highest level, moved by HSE06's own step from its k-point to the true top, and the gap of 1.2 eV is HSE06's by our DFT code. These values leave out spin–orbit coupling, which hardly changes the ground state's gap. The step from the perfect cell's highest filled level to the valence-band top is 0.38 eV, by two HSE06 runs in our DFT code on r²SCAN's structures: the perfect supercell at its one k-point, and the crystal's own cell on a k-mesh. Having only one k-point shifts that level, usually downwards through the exact exchange, and counting the step from it cancels that error.", "A carrier is widely spread in the hybrid. In so small a cell its exchange with itself and the size correction then make its level too deep, so that isn't settled. In our tests such acceptors came out 0.15 to 0.35 eV deeper than measured.", "A charge of +1 isn't counted, since its last carriers are probably the band's own, which only so small a cell holds near the defect.", "As the Fermi level rises through the gap, the defect's charge seems to go from +1 to 0, then −1. (+1/0) isn't settled, and came out 0.15 eV above the valence-band top and 1.09 eV below the conduction-band bottom. (0/−1) isn't settled, and came out 0.27 eV above the valence-band top and 0.97 eV below the conduction-band bottom.", "At a charge of −1, it has 3 Rh at 2.55 Å and 1 Sb at 2.98 Å, where S had 3 Rh at 2.39 Å and 1 Sb at 2.86 Å. At a charge of 0, with one unpaired electron and 54% of the atoms' spin on one Sb, two Rh and one S, it has 3 Rh at 2.51 to 2.56 Å, where S had 3 Rh at 2.39 Å and 1 Sb at 2.86 Å (of which 1 Sb is now 3.07 Å away). At a charge of +1, it has 3 Rh at 2.48 to 2.54 Å, where S had 3 Rh at 2.39 Å and 1 Sb at 2.86 Å (of which 1 Sb is now 3.16 Å away).", "At a charge of +1 and 0 a carrier has a wide orbital, which in so small a cell gains up to 0.11 eV too much by exchange with itself, so it may be bound that much less.", "The remaining notes are on the crystal's structure and ground state.", "Without spin–orbit coupling, a narrow gap in r²SCAN of a compound of Sb, Te, Hg or Tl can be too wide as well as too narrow."]}, "run_times": {"this_property": ["Our DFT code, r²SCAN single point (20 atoms, 30 k-points): 11 s on 4 vCPUs (Intel Xeon).", "Our DFT code, HSE06 single point with band energies (20 atoms, 48 k-points, bands at 6 k-points): 90 s on 32 vCPUs (AMD EPYC).", "Our DFT code, HSE06 single point (20 atoms, 48 k-points): 70 s on 32 vCPUs (AMD EPYC).", "Our DFT code, r²SCAN single point with band energies (20 atoms, 48 k-points, bands at 4 k-points): 37 s on 4 vCPUs (Intel Xeon).", "Our DFT code, r²SCAN DFPT Γ-point phonons, permittivity and Born charges with their ground state (20 atoms, 60 k-points, further k-points of its own for the field's response): 1.9 min on 16 vCPUs (AMD EPYC).", "pydefect, finite-size charge corrections, 12 runs: 2 s each on 4 vCPUs, summing to 24 s.", "Our DFT code, HSE06 single point of the perfect supercell for the step to the valence-band top (60 atoms, 1 k-point): 20 s on 16 vCPUs (Intel Xeon).", "Our DFT code, HSE06 single point with band edges for the step to the valence-band top (20 atoms, 42 k-points): 36 s on 16 vCPUs (Intel Xeon).", "Its runs, timed or not, include those on the perfect crystal, and the semilocal search for the defect's structures."]}}